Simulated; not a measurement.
{"formula": "Th2N2Po", "space_group": "I4/mmm", "property": "refractive index and optical absorption", "method": {"name": "r²SCAN with spin–orbit coupling, by independent particles, with the shift that would give HSE06's gap without the coupling, and without excitons, local fields or phonons", "program": "dft", "known_error": "In our tests it missed 15 measured gaps of compounds of Tl, Pb or Bi by 0.4 eV on average, mostly too low, and eight refractive indices were 4% too high."}, "notes": ["Each transition is smeared by 0.1 eV, which limits how well an onset is placed.", "The remaining notes are on the crystal's structure and ground state.", "Rough estimates, from structures that learned potentials relaxed, put some other structures of this formula higher, and DFT didn't calculate them.", "Nearly all the compounds of Po from which the hull is built are copies of like elements' compounds, so a missing competing phase is likelier than usual.", "Without spin–orbit coupling, the gap in r²SCAN of a compound of Pb, Bi or Po can be far wider than the real one, as it is in PbTe and Bi₂Te₃.", "With spin–orbit coupling a gap in r²SCAN is usually too narrow, so it needn't be nearer the real one than the gap without."], "caution": "Some of these results are doubtful; see the notes after them.", "structure": {"cell": {"a": 4.135, "c": 13.374}, "sites": [["Th", "4e", 0, 0, 0.3341], ["N", "4d", 0, 0.5, 0.25], ["Po", "2a", 0, 0, 0]], "relaxed_in": "r²SCAN", "starting_structure": "a guess, made by putting other elements into another crystal's structure, with its cell estimated from like compounds, by learned potentials and a fit to DFT's volumes"}, "values": {"refractive_index_at_long_wavelengths": 3.08, "electronic_permittivity": 9.5, "refractive_index_at_589_nm": 3.53, "refractive_index_at_589_nm_by_polarisation": {"across c": 3.66, "along c": 3.26}, "birefringence_at_long_wavelengths": 0.275, "birefringence_at_589_nm": 0.401, "abbe_number": null, "onset_of_direct_absorption_at_1_per_μm_eV": 1.51, "onset_above_band_gap_eV": 0.23, "onset_of_direct_absorption_at_10_per_μm_eV": 2.35, "direct_absorption_at_589_nm_per_μm": 7.0, "efficiency_of_an_ideal_solar_cell_0.5_μm_thick_by_direct_absorption_percent": 26.3}, "ground_state": {"method": "r²SCAN", "program": "dft", "energy_above_hull_meV_per_atom": 0, "magnetic_order": "none"}, "notes_on_the_results": {"notes": ["Every transition is moved up by 0.22 eV, which without the coupling would make the least direct gap 2.07 eV, as in HSE06. The coupling narrows r²SCAN's least direct gap by 0.65 eV, to 1.20 eV, which the shift makes 1.42 eV. It narrows r²SCAN's band gap by 0.68 eV, and the same change turns the 1.96 eV in HSE06 into 1.28 eV.", "Some polarisation reaches 1 per μm at 1.47 eV, and at 2.09 eV all of them do, a spread of 0.61 eV. By axis, it is first reached at 1.47 eV across c and 2.09 eV along c.", "Up to 8 eV, the mean ε₂, smoothed by 0.1 eV, has peaks of 9.3 at 3.2 eV and 14 at 4.0 eV.", "Light of 589 nm lies above the direct gap, so the index there is the real part of a complex one, which we haven't tested and which can change fast with the wavelength. The mean index rises by 0.1591 from 656 to 486 nm, for an Abbe number of 15.9, which doesn't count, since the crystal absorbs at or near those wavelengths.", "Sunlight (AM1.5G) offers 36.3 mA/cm² above the band gap of 1.28 eV, of which a film 500 nm thick on a mirror, with no reflection at its front, absorbs 29.1 by direct transitions. With only the radiative loss of a perfect absorber with that gap, a film's efficiency would be 26.3%.", "Without the coupling, by the same functional and shift, absorption would reach 1 per μm at 2.10 eV, which is 0.14 eV above its band gap of 1.96 eV; the spread between polarisations would be 0.92 eV; at 589 nm the absorption would be 0.89 per μm and the index 3.50; a film's efficiency would be 18.8%."]}, "run_times": {"this_property": ["r²SCAN single point (5 atoms, 72 k-points): 5 s on 4 vCPUs (Intel Xeon).", "HSE06 single point with band energies (5 atoms, 72 k-points, bands at 3 k-points): 10 s on 16 vCPUs (AMD EPYC).", "r²SCAN+SOC single point with band energies (5 atoms, 72 k-points, with a search for the band edges over many further k-points): 23 s on 16 vCPUs (AMD EPYC).", "r²SCAN+SOC single point with independent-particle optics (5 atoms, 147 k-points, 31,752-point k-mesh for the optics, 92 empty bands): 21 min on 32 vCPUs (Intel Xeon).", "r²SCAN single point with independent-particle optics (5 atoms, 147 k-points, 31,752-point k-mesh for the optics, 46 empty bands): 1.7 min on 16 vCPUs (AMD EPYC).", "r²SCAN single point with independent-particle optics (5 atoms, 147 k-points, 46 empty bands, k·p interpolation between the k-points): 74 s on 4 vCPUs (Intel Xeon).", "Together these used 12 vCPU-hours."]}}